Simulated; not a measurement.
{"formula": "Tl4TiSe4", "space_group": "P2_1/c", "property": "relaxed structure and formation energy", "method": {"name": "r²SCAN+rVV10", "program": "our DFT code"}, "notes": ["A learned potential took the relaxation's first steps, and DFT finished it. No distortion of lower symmetry was looked for, except any that an order of spins or orbitals brings, so the crystal may be unstable against one.", "The values with spin–orbit coupling rest on a further run, with no atom moved. All the others leave it out. In our tests on six compounds, our DFT code and VASP differed by 0.01 eV per atom on average in the coupling's effect on the formation energy.", "The hull is built from a list of measured and predicted phases of these elements, in the same method. Most of those were relaxed by a learned potential and then loosely by DFT, which in a few left the potential's cell as it was.", "In our tests the cohesive energies of 22 transition metals missed by 0.4 eV per atom on average, and a compound carries its elements' errors in proportion.", "Without spin–orbit coupling, which lowers free atoms of Tl, Pb, Bi and Po, the cohesive energy is too high.", "A label such as Tl1 counts that element's sites, in the structure's order.", "The formation energy is relative to hcp Tl, ω-Ti (lower in r²SCAN+rVV10 than its usual form) and trigonal Se.", "Our list of phases has no other structure of this formula, so none was compared.", "The gap in r²SCAN+rVV10 is typically 20 to 30% too narrow, by our tests.", "With spin–orbit coupling a gap in r²SCAN+rVV10 is usually too narrow, so it needn't be nearer the real one than the gap without."], "caution": "Some of these results are doubtful; see the notes after them.", "structure": {"cell": {"a": 8.515, "b": 8.39, "c": 15.696, "beta": 103.61}, "sites": [["Tl", "4e", 0.0332, -0.0032, 0.1252], ["Tl", "4e", 0.194, 0.6072, 0.13], ["Tl", "4e", 0.3913, 0.2058, 0.861], ["Tl", "4e", 0.4012, 0.1759, 0.1112], ["Ti", "4e", 0.2066, 0.6114, 0.8776], ["Se", "4e", 0.0511, 0.1761, 0.7159], ["Se", "4e", 0.1751, 0.1172, 0.4638], ["Se", "4e", 0.296, 0.6612, 0.4662], ["Se", "4e", 0.3969, 0.5524, 0.7924]], "relaxed_in": "r²SCAN+rVV10", "before_relaxation": {"source": "a calculated one from the Materials Project", "space_group": "P2_1/c", "cell": {"a": 8.628, "b": 8.527, "c": 16.059, "beta": 104.19}, "sites": [["Tl", "4e", 0.0331, 0.0024, 0.1307], ["Tl", "4e", 0.1857, 0.6072, 0.124], ["Tl", "4e", 0.3915, 0.2132, 0.8608], ["Tl", "4e", 0.4062, 0.178, 0.1103], ["Ti", "4e", 0.2075, 0.6114, 0.8771], ["Se", "4e", 0.0513, 0.1688, 0.7139], ["Se", "4e", 0.1806, 0.1141, 0.4625], ["Se", "4e", 0.2954, 0.6634, 0.4635], ["Se", "4e", 0.3933, 0.5539, 0.7931]]}}, "values": {"formation_energy_eV_per_atom": -0.757, "energy_above_hull_meV_per_atom": 0, "cohesive_energy_eV_per_atom": 3.55, "band_gap_eV": 2.19, "gap_is_direct": false, "least_direct_gap_eV": 2.21, "density_g_per_cm3": 7.2, "volume_Å3_per_atom": 30.27, "magnetic_order": "none", "formation_energy_with_spin_orbit_eV_per_atom": -0.699, "band_gap_with_spin_orbit_eV": 2.02, "least_direct_gap_with_spin_orbit_eV": 2.1, "dimensions_of_bonding": 3, "is_polar": false, "nearest_neighbours_Å": {"Ti–Se": 2.38, "Tl–Se": 3.04}, "neighbours": {"Tl1": "4 Se (3 at 3.08 to 3.15 and 1 at 3.58 Å) and 2 Tl at 3.53 and 3.54 Å [TlSe₄, all to one side, with angles of 71 to 155°; 1 more Se at 3.75 Å]", "Tl2": "5 Se at 3.12 to 3.66 Å and 1 Tl at 3.54 Å [2 more Se at 3.95 to 3.99 Å]", "Tl3": "6 Se at 3.10 to 3.67 Å and 1 Tl at 3.63 Å [TlSe₆ octahedron, uneven bonds, angles 76 to 108°]", "Tl4": "5 Se at 3.04 to 3.61 Å and 2 Tl at 3.53 and 3.63 Å [1 more Se at 3.93 Å]", "Ti": "4 Se (2 at 2.38 and 2 at 2.40 Å) [TiSe₄ tetrahedron]", "Se1 and Se2": "1 Ti at 2.40 Å and 4 Tl at 3.08 to 3.25 Å", "Se3 and Se4": "1 Ti at 2.38 Å and 6 Tl at 3.04 to 3.67 Å"}, "shortest_distances_of_other_pairs_Å": {"Tl–Ti": 3.75}, "lowest_mixture_of_other_formulas": [{"formula": "Tl2TiSe3", "space_group": "P2_1/m", "share_of_atoms": 0.667, "formation_energy_eV_per_atom": -0.883, "structure_is_by_analogy": true}, {"formula": "Tl2Se", "space_group": "P3", "share_of_atoms": 0.333, "formation_energy_eV_per_atom": -0.424, "structure_is_by_analogy": true}], "energy_above_that_mixture_meV_per_atom": -27}, "notes_on_the_results": {"notes": ["Through its 4 to 6 Se, each Tl shares faces with 0 to 2 Tl, edges with 2 to 6 Tl and 1 to 2 Ti, and corners with 8 to 12 Tl (Tl–Se–Tl 60 to 156°) and 0 to 4 Ti. Through its 4 Se, Ti shares edges with 6 Tl, and corners with 8 Tl.", "The relaxed crystal is itself among the listed phases, one from the Materials Project, and the Materials Project or the COD lists a sample in its space group.", "No moments survive from a start with parallel spins.", "The band gap is indirect, from a point near k = (0.17, 0.11, 0.17) to a point near k = (0.18, 0.24, 0.34). At their nearest, the two edges' k-points lie 0.12 Å⁻¹ apart. The least direct gap lies at a point near k = (0.21, 0.17, 0.25). Here k is in the reciprocal axes of the conventional cell.", "Its band edges weren't searched for again with spin–orbit coupling, so its gap with that may be too wide."], "on_the_method": {"known_error": "On compounds with a large volume per atom in our tests, it missed measured formation enthalpies by 0.06 eV per atom and volumes by 1.7% on average. Its competing phases and elements may have used any of our builds. Put on one zero, their energies agreed within 0.13 meV per atom in nine of ten, but about one magnetic run in fifty ended in another state."}}, "run_times": {"relaxation_and_ground_state": ["The learned potential PET-MAD, first guess at the structure, which DFT may not use (36 atoms): 14 s on 4 vCPUs (Intel Xeon).", "Our DFT code, r²SCAN+rVV10 single point, 2 runs (36 atoms): 12 s (9 k-points) and 19 s (12 k-points, spin-polarised) on 16 vCPUs (AMD EPYC).", "Our DFT code, r²SCAN+rVV10 relaxation, 2 runs (36 atoms): 25 s (48 k-points, 2 steps) and 44 s (12 k-points, 8 steps) on 16 vCPUs (AMD EPYC).", "Our DFT code, r²SCAN+rVV10 single point with band energies, 3 runs (36 atoms, 12 k-points): from 18 s (bands at 17 k-points) to 29 s (bands at 32 k-points) on 16 vCPUs, summing to 75 s.", "Our DFT code, r²SCAN+rVV10+SOC single point with band energies (36 atoms, 9 k-points, bands at 16 k-points): 78 s on 16 vCPUs (AMD EPYC).", "Together these used 68 vCPU-minutes."]}}